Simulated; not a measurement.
{"formula": "LaC2AtO6", "space_group": "C2/c", "property": "refractive index and optical absorption", "method": {"name": "r²SCAN with spin–orbit coupling, by independent particles, with the shift that would give HSE06's gap without the coupling, and without excitons, local fields or phonons", "program": "dft", "known_error": "In our tests it missed 15 measured gaps of compounds of Tl, Pb or Bi by 0.4 eV on average, mostly too low, and eight refractive indices were 4% too high."}, "notes": ["Each transition is smeared by 0.1 eV, which limits how well an onset is placed.", "Local fields, which are strong in a molecule or a molecular ion, would lower the index most along its bonds, and can halve the birefringence, though they hardly changed a carbonate's. r²SCAN misplaces the f levels of La, so the transitions from or to them are unreliable.", "The remaining notes are on the crystal's structure and ground state.", "Nearly all the compounds of At from which the hull is built are copies of like elements' compounds, so a missing competing phase is likelier than usual.", "Spin–orbit coupling, left out unless a result names it, is strong in At. In our r²SCAN tests it raised four astatides' formation energies by 0.2 eV per At atom, lowered KAtF₄'s by as much, and narrowed the astatides' gaps by up to 0.9 eV.", "The gap in r²SCAN is typically 20 to 30% too narrow, by our tests.", "With spin–orbit coupling a gap in r²SCAN is usually too narrow, so it needn't be nearer the real one than the gap without."], "values": {"refractive_index_at_long_wavelengths": 1.85, "electronic_permittivity": 3.42, "refractive_index_at_589_nm": 1.89, "refractive_index_at_589_nm_by_polarisation": {"along b": 1.8, "at 16° from a": 1.81, "at 48° from c": 2.05}, "birefringence_at_long_wavelengths": 0.228, "birefringence_at_589_nm": 0.254, "abbe_number": 27, "onset_of_direct_absorption_at_1_per_μm_eV": 3.46, "onset_above_band_gap_eV": 0.04, "onset_of_direct_absorption_at_10_per_μm_eV": 5.17, "direct_absorption_at_589_nm_per_μm": 0, "efficiency_of_an_ideal_solar_cell_0.5_μm_thick_by_direct_absorption_percent": 1.4}, "structure": {"cell": {"a": 9.696, "b": 9.48, "c": 7.992, "beta": 122.83}, "sites": [["La", "4e", 0, 0.075, 0.25], ["C", "8f", 0.2533, 0.141, 0.7748], ["At", "4e", 0, 0.603, 0.25], ["O", "8f", 0.1312, 0.0879, 0.6135], ["O", "8f", 0.1542, 0.2655, 0.2211], ["O", "8f", 0.2321, 0.4127, 0.0645]], "relaxed_in": "r²SCAN", "starting_structure": "a guess, made by putting other elements into another crystal's structure, with its cell estimated from like compounds, by learned potentials and a fit to DFT's volumes"}, "ground_state": {"method": "r²SCAN", "program": "dft", "energy_above_hull_meV_per_atom": 43, "magnetic_order": "none"}, "notes_on_the_results": {"notes": ["Every transition is moved up by 0.86 eV, which without the coupling would make the least direct gap 3.91 eV, as in HSE06. The coupling narrows r²SCAN's least direct gap by 0.46 eV, to 2.58 eV, which the shift makes 3.45 eV. It narrows r²SCAN's band gap by 0.47 eV, and the same change turns the 3.89 eV in HSE06 into 3.42 eV.", "Some polarisation reaches 1 per μm at 3.45 eV, and at 3.66 eV all of them do, a spread of 0.21 eV. The first polarisation lies at 27° from c and the last at 51° from a, 81° apart.", "Up to 10 eV, the mean ε₂, smoothed by 0.1 eV, has 5 peaks, of which the lowest in energy and the most prominent are 0.45 at 3.7 eV, 1.9 at 5.4 eV, 6.2 at 6.5 eV and 3.7 at 9.1 eV.", "Without the coupling, by the same functional and shift, absorption would reach 1 per μm at 3.92 eV, which is 0.03 eV above its band gap of 3.89 eV; the spread between polarisations would be 0.28 eV; the index at 589 nm would be 1.91; the Abbe number would be 28.6; a film's efficiency would be 0.1%."]}, "run_times": {"this_property": ["r²SCAN single point (20 atoms, 32 k-points): 14 s on 4 vCPUs (Intel Xeon).", "HSE06 single point with band energies (20 atoms, 16 k-points, bands at 5 k-points): 83 s on 16 vCPUs (Intel Xeon).", "r²SCAN+SOC single point with band energies (20 atoms, 32 k-points, with a search for the band edges over many further k-points): 12 min on 16 vCPUs (Intel Xeon).", "r²SCAN+SOC single point with independent-particle optics (20 atoms, 32 k-points, 864-point k-mesh for the optics, 178 empty bands): 33 min on 32 vCPUs (Intel Xeon).", "r²SCAN single point with independent-particle optics (20 atoms, 32 k-points, 864-point k-mesh for the optics, 89 empty bands): 84 s on 16 vCPUs (AMD EPYC).", "r²SCAN single point with independent-particle optics (20 atoms, 60 k-points, 89 empty bands, k·p interpolation between the k-points): 14 min on 4 vCPUs (Intel Xeon).", "Together these used 22 vCPU-hours."]}}